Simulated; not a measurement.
{"material": "amorphous Ge₂₈As₂₅Se₂₆S₂₁", "family": "infrared chalcogenide glasses", "design": {"base": "Ge", "second": "As", "second_percent": 25, "third": "Se", "third_percent": 26, "fourth": "S", "fourth_percent": 21}, "nominal_atomic_percent": {"As": 25.0, "Ge": 28.0, "S": 21.0, "Se": 26.0}, "method": "One cell of this glass, which learned potentials quenched from the melt and DFT then relaxed. One cell's values scatter about the glass's. The melts were cooled under a load, which was chosen to bring six trial glasses near their measured densities. So fast a quench leaves more disorder than a real glass has, and the composition may really crystallise or unmix. VASP then calculated the cells in r²SCAN+rVV10 at one k-point, without spin. A cell counts as relaxed if no force is over 0.15 eV/Å. A learned potential proposes how the ions follow a strain or a field, and directions in which it slides are pinned. That can leave one cell's modulus a fifth too high. The moduli are Voigt's averages, an upper bound. Neighbours are counted within 0.4 Å of the sum of their covalent radii but not across four-membered rings, and their means are over the atoms. The mean bond length averages each kind of bond's median. The formation energy is from the elements' crystals and molecules, whose runs had their own cutoff and k-meshes, with no correction. The electrons' responses are plain r²SCAN's. The spectrum is of independent electrons on a finer mesh, with the empty bands raised by HSE06's shift. Tauc's line is fitted where α is 100,000 to 400,000 per cm. The index is at 1550 nm, from that spectrum alone. The index leaves out the defects' absorption, below the Tauc gap or under 0.25 eV in r²SCAN. A nearly gapless cell's index can be a fifth from the others'.", "check_against_measurements": {"summary": "Against measurements on chalcogenide films and glasses, this method's mean error, and its root-mean-square error in a change, were: density 3% low and 4% (32 cases, and 1 with no value); Young's modulus 14% low and 20% (32 cases); index 7% high and 11% (18 cases); dielectric constant κ 4% high and 24% (8 cases, and 2 with no value); Tauc gap 22% low and 29% (27 cases). Over amorphous materials of all sorts, they were 1% high and 2% for 50 bond lengths, and 1% high and 13% for 53 coordination numbers. Between like materials the Tauc gap did no better than predicting no change. There were too few cases to judge dielectric constant κ. No formation energy or thermal conductivity was compared.", "properties": {"density": {"bar": "met", "least_change_taken_as_resolved": "10%"}, "Young's modulus": {"bar": "missed, with an error in a change of 20%, against a bar of 13% and 44% for predicting no change", "least_change_taken_as_resolved": "22%"}, "refractive index": {"bar": "missed, with an error in a change of 11%, against a bar of 3.5% and 22% for predicting no change", "least_change_taken_as_resolved": "13%"}, "mean bond length": {"bar": "missed, with an error in a change of 2.7% among films, against a bar of 2% and 22% for predicting no change", "least_change_taken_as_resolved": "4%"}, "mean coordination number": {"bar": "missed, with an error in a change of 13% (15% among films), against a bar of 10% and 69% for predicting no change", "least_change_taken_as_resolved": "17%"}}, "failed": {"Tauc gap, between like materials": "an error in a change of 29%, against a bar of 9% and 24% for predicting no change"}}, "atoms_in_the_cell": {"As": 24, "Ge": 27, "S": 20, "Se": 25}, "density_g_per_cm3": 4.18, "youngs_modulus_gpa": 27.36, "mean_coordination": 2.833, "mean_bond_length_angstrom": 2.392, "formation_energy_ev_per_atom": -0.117, "refractive_index": 2.994, "tauc_gap_ev": 1.119, "bulk_modulus_gpa": 19.845, "shear_modulus_gpa": 10.77, "hse06_gap_between_levels_at_gamma_ev": 0.565, "failures": ["It gave no response to a field. Its gap in r²SCAN is under 0.25 eV, which is too narrow for a finite field."], "structure_from_the_learned_potential": {"cubic_cell_side_angstrom": 13.546, "positions_angstrom": {"As": [[8.609, 8.921, 5.425], [10.918, 0.163, 3.074], [12.785, 6.771, 0.918], [3.822, 0.648, 11.94], [6.616, 11.727, 13.46], [7.002, 10.271, 1.915], [13.526, 2.228, 4.909], [4.119, 6.973, 0.44], [7.633, 5.593, 11.823], [9.966, 4.412, 8.856], [2.068, 10.964, 0.476], [3.618, 10.923, 6.863], [10.159, 12.09, 8.237], [10.634, 2.525, 2.323], [11.525, 0.799, 5.331], [9.594, 8.974, 11.779], [4.539, 10.198, 2.603], [11.984, 3.89, 3.94], [2.013, 6.332, 12.89], [0.034, 12.407, 0.233], [11.872, 9.89, 11.676], [7.561, 3.013, 4.604], [12.286, 10.265, 0.614], [5.196, 10.959, 4.867]], "Ge": [[0.833, 2.492, 11.546], [13.175, 4.485, 1.884], [5.618, 5.172, 13.193], [1.168, 13.015, 9.312], [8.649, 8.711, 7.914], [5.824, 1.515, 3.667], [3.732, 6.436, 4.622], [2.774, 6.149, 2.339], [8.984, 11.08, 12.969], [9.572, 1.162, 9.547], [11.298, 12.057, 10.428], [6.135, 8.913, 5.736], [3.248, 11.752, 11.998], [6.087, 4.067, 6.369], [13.222, 13.096, 2.567], [0.365, 6.464, 4.677], [12.871, 12.352, 5.904], [7.83, 5.323, 7.824], [0.012, 8.258, 10.714], [2.439, 4.488, 11.291], [0.53, 6.124, 8.835], [7.245, 12.335, 4.86], [9.438, 7.746, 0.427], [5.305, 0.696, 6.904], [7.993, 3.102, 11.709], [11.185, 6.69, 6.781], [6.5, 3.595, 1.296]], "S": [[5.196, 2.651, 7.879], [7.071, 7.292, 8.646], [12.809, 0.157, 10.234], [5.773, 7.281, 4.296], [1.867, 4.155, 1.904], [1.972, 11.12, 10.146], [7.296, 8.149, 1.121], [7.48, 0.351, 6.424], [10.201, 10.764, 1.344], [1.04, 1.202, 3.206], [9.231, 5.821, 6.04], [7.371, 4.64, 3.062], [10.892, 7.34, 2.108], [9.081, 11.121, 5.166], [7.158, 13.36, 2.897], [0.516, 8.342, 8.531], [12.933, 6.093, 10.808], [9.214, 5.579, 13.419], [3.977, 4.499, 5.656], [4.754, 2.367, 1.957]], "Se": [[4.745, 12.474, 8.344], [7.97, 2.035, 0.275], [9.754, 2.544, 7.47], [10.657, 7.847, 8.796], [2.661, 5.228, 9.007], [2.185, 7.799, 5.737], [10.087, 13.056, 12.201], [4.829, 9.022, 7.737], [5.303, 10.417, 11.909], [4.727, 3.828, 11.472], [8.238, 10.802, 8.964], [12.835, 4.977, 7.195], [2.081, 1.359, 13.388], [0.101, 11.191, 3.98], [11.967, 10.686, 7.342], [12.118, 8.069, 5.162], [7.218, 1.513, 10.194], [3.668, 12.268, 1.744], [10.322, 3.214, 10.997], [0.918, 7.799, 2.374], [4.017, 0.641, 4.927], [2.595, 1.325, 9.921], [12.242, 2.789, 0.479], [1.293, 13.304, 6.976], [2.096, 8.433, 11.777]]}}, "structure_relaxed_by_dft": {"cubic_cell_side_angstrom": 13.631, "positions_angstrom": {"As": [[8.453, 9.04, 5.381], [11.044, 0.109, 3.089], [12.864, 6.782, 0.895], [3.824, 0.643, 12.002], [6.704, 11.76, 13.531], [7.072, 10.166, 1.805], [0.039, 2.25, 4.856], [4.102, 7.037, 0.409], [7.563, 5.505, 11.823], [9.979, 4.356, 8.883], [2.156, 11.061, 0.48], [3.786, 11.194, 7.425], [10.241, 12.169, 8.2], [10.724, 2.472, 2.29], [11.693, 0.782, 5.328], [9.691, 9.052, 11.763], [4.714, 10.036, 2.483], [12.024, 3.865, 3.913], [1.978, 6.33, 12.983], [0.119, 12.541, 0.193], [11.971, 9.954, 11.703], [7.599, 3.053, 4.661], [12.454, 10.32, 0.525], [4.843, 11.207, 4.963]], "Ge": [[0.826, 2.485, 11.691], [13.274, 4.522, 1.907], [5.615, 5.191, 13.322], [1.159, 13.093, 9.405], [8.681, 8.792, 7.839], [5.83, 1.545, 3.813], [3.779, 6.565, 4.68], [2.807, 6.24, 2.386], [9.085, 11.117, 13.019], [9.465, 1.042, 9.552], [11.36, 12.114, 10.428], [5.96, 9.2, 5.798], [3.257, 11.831, 12.055], [6.152, 4.185, 6.383], [13.365, 13.155, 2.556], [0.41, 6.591, 4.66], [13.03, 12.427, 5.947], [7.916, 5.417, 7.786], [0.019, 8.301, 10.772], [2.428, 4.46, 11.4], [0.477, 6.14, 8.89], [7.044, 12.332, 4.977], [9.518, 7.665, 0.245], [5.457, 0.825, 7.181], [7.904, 3.005, 11.8], [11.273, 6.766, 6.728], [6.457, 3.607, 1.368]], "S": [[5.561, 2.848, 8.094], [7.173, 7.341, 8.687], [12.894, 0.133, 10.362], [5.824, 7.392, 4.422], [1.885, 4.23, 1.932], [1.921, 11.189, 10.274], [7.388, 8.066, 0.863], [7.53, 0.32, 6.476], [10.366, 10.74, 1.275], [1.095, 1.215, 3.166], [9.354, 5.82, 6.014], [7.429, 4.664, 3.077], [10.921, 7.254, 1.998], [8.992, 11.205, 5.124], [7.042, 13.429, 3.001], [0.562, 8.366, 8.589], [12.954, 6.154, 10.858], [9.337, 5.509, 13.238], [4.011, 4.628, 5.741], [4.714, 2.429, 2.118]], "Se": [[4.927, 12.832, 8.814], [7.871, 2.0, 0.317], [9.9, 2.46, 7.526], [10.731, 7.946, 8.714], [2.559, 5.118, 9.071], [2.212, 7.982, 5.72], [10.166, 13.11, 12.232], [4.978, 9.217, 7.996], [5.348, 10.55, 11.896], [4.739, 3.855, 11.563], [8.295, 10.879, 8.921], [12.899, 5.036, 7.189], [2.12, 1.375, 13.521], [0.226, 11.303, 4.013], [12.089, 10.757, 7.36], [12.169, 8.136, 5.071], [7.16, 1.247, 10.437], [3.896, 12.189, 1.708], [10.233, 3.03, 11.023], [0.922, 7.878, 2.371], [4.061, 0.847, 5.26], [2.559, 1.355, 10.029], [12.335, 2.844, 0.468], [1.285, 13.479, 7.085], [2.109, 8.423, 11.847]]}}, "run_times": ["melt and quench on a learned NEP in LAMMPS, and an anneal on PET-MAD-S 1.6, 6 runs (96 to 104 atoms): 1,099 to 1,202 s each on 4 vCPUs (AMD EPYC).", "r²SCAN+rVV10 relaxation in VASP, 6 runs (96 to 104 atoms): 508 to 1,460 s each on 16 vCPUs (AMD EPYC).", "r²SCAN response to a field in VASP, 3 runs (96 to 104 atoms): 1,895 to 2,577 s each on 16 vCPUs (AMD EPYC, Intel Xeon).", "r²SCAN+rVV10 force constants in VASP, 3 runs (96 to 104 atoms): 514 to 1,035 s each on 16 vCPUs (AMD EPYC).", "r²SCAN+rVV10 elastic constants in VASP, 6 runs (96 to 104 atoms): 827 to 1,537 s each on 16 vCPUs (AMD EPYC).", "HSE06 levels in VASP, 4 runs (96 to 104 atoms): 94 to 220 s each on 16 vCPUs (AMD EPYC, Intel Xeon).", "r²SCAN optical spectrum in VASP, 4 runs (96 to 104 atoms): 440 to 714 s each on 16 vCPUs (AMD EPYC, Intel Xeon).", "r²SCAN response to a field in VASP, with no result: 110 s on 16 vCPUs (AMD EPYC)."]}